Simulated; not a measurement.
{"formula": "Ca2PtN2", "space_group": "I4/mmm", "property": "electric field gradients and quadrupole couplings", "method": {"name": "r²SCAN", "program": "dft", "known_error": "In our tests on 74 crystals, none a known magnet or with a U, 83 quadrupole couplings lay typically 10% from the measured ones, but small ones can be far off, and in four salts with nearly degenerate d orbitals Fe's Mössbauer splittings were mostly 1.6 to 3 times too large."}, "notes": ["The gradients are for atoms at rest. Vzz is the tensor's principal value of largest size. A coupling is the size of eQVzz/h, for the isotope's tabulated quadrupole moment Q (Stone, IAEA, INDC(NDS)-0833, 2021).", "Spin–orbit coupling is left out, which can move the gradients at and beside Pt. In our tests it moved some heavy elements' by next to nothing, and Bi's in Bi₂Se₃ by over half.", "The gradients are those of the magnetic state, whose order, uneven filling of the orbitals or slight distortion can give a site a gradient or an asymmetry that the structure's symmetry forbids. Where it makes a site's atoms differ, the largest is given. An NQR line leaves out the hyperfine field of that order, which would split it.", "The remaining notes are on the crystal's structure and ground state.", "The magnetic orders were compared without spin–orbit coupling, which is strong on Pt, and can change which is lowest.", "r²SCAN can choose the wrong magnetic order, or give one to a crystal that really has none."], "caution": "The crystal's structure or ground state is in some doubt; see the notes after the results.", "structure": {"cell": {"a": 3.59, "c": 12.476}, "sites": [["Ca", "4e", 0, 0, 0.3474], ["Pt", "2a", 0, 0, 0], ["N", "4e", 0, 0, 0.1533]], "relaxed_in": "r²SCAN", "starting_structure": "a calculated one, made by putting other elements into a structure from the Materials Project or the Crystallography Open Database and relaxing it with the learned potential PET-OMat"}, "values": {"sites": {"Ca": {"Vzz_1e21_V_per_m2": 1.51, "asymmetry": 0.12, "isotope": "43Ca", "quadrupole_coupling_size_MHz": 1.49, "highest_NQR_line_MHz": 0.318}, "Pt": {"Vzz_1e21_V_per_m2": null}, "N": {"Vzz_1e21_V_per_m2": -2.35, "asymmetry": 0.08, "Vzz_axis": "along c (towards a neighbouring Pt)", "isotope": "14N", "quadrupole_coupling_size_MHz": 1.16, "highest_NQR_line_MHz": 0.894}}}, "ground_state": {"method": "r²SCAN", "program": "dft", "energy_above_hull_meV_per_atom": 0, "magnetic_order": "antiferromagnetic"}, "notes_on_the_results": {"notes": ["In 10²¹ V/m², Vzz comes out as −64.6 (asymmetry 0.01) at Pt. That isn't given as a value, since it's what is left of large parts that cancel, on which our codes have disagreed.", "By Löwdin's projections, N's p orbital along the axis of Vzz holds 1.47 electrons, and the two across it 1.37 each on average. These counts move charge from anions to cations, so they compare only between sites with like neighbours, and to about 0.03 electron. In our tests an imbalance of under 0.2 electron followed the gradient poorly.", "The remaining notes are on the crystal's structure and ground state.", "Calculated moments can open a gap as narrow as this crystal's in one that is really a metal, as r²SCAN's do in TaSe₂, though a real gap may also be wider."]}, "run_times": {"this_property": ["r²SCAN single point with electric field gradients, 2 runs (10 atoms, spin-polarised): 23 s (1,200 k-points) and 33 s (2,600 k-points) on 16 vCPUs (AMD EPYC).", "r²SCAN single point (10 atoms, 576 k-points, spin-polarised): 20 s on 16 vCPUs (AMD EPYC).", "Together these used 20 vCPU-minutes."]}}